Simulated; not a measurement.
{"formula": "Pd5Sb2", "space_group": "C2/m", "property": "plasma frequency and Fermi velocity", "method": {"name": "r²SCAN", "program": "The DFT code and BoltzTraP2 26.3.1", "known_error": "In our tests on 28 metals, its plasma frequencies missed the measured ones by 13% in the median and were mostly too high, most of all in the magnets Fe and FeSn, at 1.7 and 2.6 times the measured."}, "notes": ["BoltzTraP2 interpolated the bands from 1814 irreducible k-points. The sums over the Fermi surface are at 300 K, without spin–orbit coupling. The plasma frequency is Drude's, unscreened. All electrons are taken to have one mean free path λ, which isn't calculated. Correlations that make electrons heavier are left out."], "caution": "The crystal's structure or ground state is in some doubt; see the notes after the results.", "values": {"plasma_frequency_eV": 4.51, "rms_fermi_velocity_1e5_m_per_s": 5.6, "resistivity_times_mean_free_path_1e-16_ohm_m2": 14.6, "lowest_plasma_frequency_eV": 4.06, "highest_plasma_frequency_eV": 5.11, "resistivity_times_mean_free_path_along_best_axis_1e-16_ohm_m2": 12.0, "resistivity_times_mean_free_path_along_worst_axis_1e-16_ohm_m2": 17.4}, "structure": {"cell": {"a": 14.274, "b": 5.676, "c": 6.634, "beta": 117.76}, "sites": [["Pd", "4g", 0, 0.2492, 0], ["Pd", "4i", 0.0898, 0, 0.4253], ["Pd", "4i", 0.3989, 0, 0.2205], ["Pd", "8j", 0.2296, 0.2491, 0.2431], ["Sb", "4i", 0.1248, 0, 0.8569], ["Sb", "4i", 0.3847, 0, 0.6086]], "relaxed_in": "r²SCAN", "starting_structure": "a calculated one from the Open Quantum Materials Database"}, "ground_state": {"method": "r²SCAN", "program": "dft", "energy_above_hull_meV_per_atom": 16, "magnetic_order": "none"}, "notes_on_the_results": {"notes": ["The plasma frequency is 5.11 eV at 13° from c, 4.29 along b and 4.06 at 13° from the normal to the bc plane, with a root mean square of 4.51. On their own k-mesh, these sums have 0.42 states per eV and atom at the Fermi level.", "The resistivity times λ is 12.0 × 10⁻¹⁶ Ω m² at 11° from c, 15.5 along b and 17.4 at 11° from the normal to the bc plane, with a harmonic mean of 14.6.", "The remaining notes are on the crystal's structure and ground state.", "Another structure of this formula, a measured one (COD 9012382) in space group P6_3cm, lies 15 meV per atom below the crystal."]}, "run_times": {"this_property": ["r²SCAN single point with band energies, 9 runs (14 atoms, 240 k-points): from 23 s (bands at 241 k-points) to 66 s (bands at 605 k-points) on 16 vCPUs (Intel Xeon), summing to 7.0 min.", "BoltzTraP2, band interpolation and Boltzmann transport, 4 runs (14 atoms, 6 bands): from 6 s (94 irreducible k-points) to 22 s (1,814 irreducible k-points) on 4 vCPUs (AMD EPYC), summing to 43 s.", "Together these used 1.9 vCPU-hours."]}}